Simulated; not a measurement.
{"formula": "AgCuHgSnTe4", "space_group": "I-4", "property": "Seebeck coefficient against doping and temperature", "of": {"carriers": "holes"}, "method": {"name": "Boltzmann equation at a constant relaxation time, on HSE06's bands with spin–orbit coupling, as our own script fitted them to its levels and r²SCAN's", "program": "The DFT code and BoltzTraP2 26.3.1", "known_error": "In our tests on five undoped semimetals at 300 K, it had the wrong sign in two, and missed the measured coefficients by 8 to 79 μV/K, while it gave another, Fe₂VAl, a false gap of about 1 eV. In later tests with the DFT code on ScAs and WSi₂, whose bands overlap by over 1 eV, it had the right signs, and missed their small coefficients by up to 7 μV/K. Our only test on a doped crystal whose bands overlap by over 0.1 eV in r²SCAN was Cu₃SbSe₄, which is really a semiconductor, and there it missed measured coefficients by up to 370 μV/K."}, "notes": ["BoltzTraP2 interpolated the bands from 259 k-points that symmetry leaves distinct, and misses further points near the edges by about 3 meV.", "The undoped values hang on the gap, and the coefficient above all on the assumption that electrons and holes have the same relaxation time.", "Each mass is that of one parabolic band with as many holes and the same conductivity or Seebeck coefficient. Those are of the holes alone, and count the undoped crystal's own among them.", "The values without an axis are for grains of all orientations side by side.", "While one sign of carrier conducts, the coefficient depends on how the relaxation time changes with energy, and not on its length. The second set of values has scattering in proportion to the density of states, which in doped crystals missed measurements by more, nearly always falling short, and sometimes had the wrong sign.", "Doping only moves the Fermi level in the static crystal's bands, which is crude at 10²¹ per cm³. Phonon drag and polarons are left out, and whether the crystal can be so doped or so heated isn't calculated.", "The remaining notes are on the crystal's structure and ground state.", "r²SCAN+rVV10 puts Cu's and Ag's filled d levels too high, so such a compound's gap is typically 0.6 to 1.1 eV too narrow, and can close."], "caution": "Some of these results are doubtful; see the notes after them.", "values": {"net_doping_per_cm3": [1e+18, 1e+19, 1e+20, 1e+21], "seebeck_coefficient_microvolt_per_K": {"300 K": [215, 228, 82, 29], "600 K": [-91, 167, 146, 57], "900 K": [-88, -1, 183, 83]}, "seebeck_coefficient_with_scattering_by_density_of_states_microvolt_per_K": {"300 K": [-254, 84, 47, 10], "600 K": [-102, -139, 60, 18], "900 K": [-77, -91, -3, 24]}, "seebeck_coefficient_by_axis_microvolt_per_K": {"a": {"300 K": [210, 229, 82, 29], "600 K": [-100, 161, 147, 57], "900 K": [-99, -12, 184, 83]}, "c": {"300 K": [223, 224, 81, 29], "600 K": [-72, 176, 143, 57], "900 K": [-67, 20, 182, 83]}}, "conductivity_over_relaxation_time_1e18_per_ohm_m_s": {"300 K": [0.095, 0.67, 6.2, 47], "600 K": [0.76, 0.86, 5.9, 46], "900 K": [2.2, 2.0, 5.7, 45]}, "conductivity_over_relaxation_time_by_axis_1e18_per_ohm_m_s": {"a": {"300 K": [0.089, 0.63, 5.9, 47], "600 K": [0.75, 0.82, 5.6, 46], "900 K": [2.2, 2.0, 5.5, 44]}, "c": {"300 K": [0.11, 0.75, 6.8, 48], "600 K": [0.78, 0.93, 6.4, 48], "900 K": [2.2, 2.1, 6.1, 46]}}, "undoped_seebeck_coefficient_microvolt_per_K": {"300 K": -165, "600 K": -122, "900 K": -97}, "undoped_seebeck_coefficient_with_scattering_by_density_of_states_microvolt_per_K": {"300 K": -171, "600 K": -92, "900 K": -75}, "undoped_seebeck_coefficient_by_axis_microvolt_per_K": {"a": {"300 K": -170, "600 K": -131, "900 K": -107}, "c": {"300 K": -155, "600 K": -105, "900 K": -76}}, "undoped_conductivity_over_relaxation_time_1e18_per_ohm_m_s": {"300 K": 0.12, "600 K": 0.81, "900 K": 2.3}, "undoped_conductivity_over_relaxation_time_by_axis_1e18_per_ohm_m_s": {"a": {"300 K": 0.11, "600 K": 0.81, "900 K": 2.3}, "c": {"300 K": 0.12, "600 K": 0.83, "900 K": 2.2}}, "undoped_carriers_of_each_sign_per_cm3": {"300 K": 2.1e+17, "600 K": 2.8e+18, "900 K": 1e+19}, "fermi_level_below_the_valence_band_top_eV": {"300 K": [-0.06, 0.01, 0.12, 0.46], "600 K": [-0.12, -0.05, 0.1, 0.45], "900 K": [-0.14, -0.1, 0.07, 0.43]}, "conductivity_mass_in_electron_masses": {"300 K": [0.42, 0.42, 0.45, 0.6], "600 K": [0.45, 0.45, 0.48, 0.61], "900 K": [0.49, 0.49, 0.51, 0.63]}, "seebeck_mass_in_electron_masses": {"300 K": [0.57, 0.58, 0.61, 0.98], "600 K": [0.61, 0.61, 0.64, 0.97], "900 K": [0.66, 0.66, 0.69, 0.96]}, "highest_power_factor_over_relaxation_time_1e10_W_per_m_K2_s": {"300 K": 4.5, "600 K": 15, "900 K": 31}, "doping_at_that_power_factor_per_cm3": {"300 K": 5e+19, "600 K": 9e+20, "900 K": 9e+20}, "seebeck_coefficient_at_that_power_factor_microvolt_per_K": {"300 K": 120, "600 K": 62, "900 K": 87}, "with_a_coefficient_of_at_least_100_microvolt_per_K": {"highest_power_factor_over_relaxation_time_1e10_W_per_m_K2_s": {"600 K": 13, "900 K": 30}, "doping_at_that_power_factor_per_cm3": {"600 K": 2e+20, "900 K": 6e+20}, "seebeck_coefficient_at_that_power_factor_microvolt_per_K": {"600 K": 101, "900 K": 100}}, "gap_of_these_bands_eV": 0.11}, "structure": {"cell": {"a": 6.367, "c": 12.411}, "sites": [["Ag", "2a", 0, 0, 0], ["Cu", "2b", 0, 0, 0.5], ["Hg", "2c", 0, 0.5, 0.25], ["Sn", "2d", 0, 0.5, 0.75], ["Te", "8g", 0.2331, 0.2397, 0.6133]], "relaxed_in": "r²SCAN+rVV10", "starting_structure": "a calculated one from the Open Quantum Materials Database"}, "ground_state": {"method": "r²SCAN+rVV10", "program": "dft", "energy_above_hull_meV_per_atom": 10, "magnetic_order": "none"}, "notes_on_the_results": {"notes": ["The bands are r²SCAN's, corrected by a fit to HSE06's own levels at 47 k-points. Near the edges the fit misses a point that is left out of it by about 14 meV, on average.", "The bands have a gap of 0.11 eV, against an overlap of 0.20 eV in r²SCAN with spin–orbit coupling. A narrow gap or an overlap can change much with the method, and these results with it. HSE06 was made self-consistent on a thin k-mesh, which can widen a narrow gap by about 0.05 eV.", "Within 0.3 eV of their top, the valence bands have maxima at Γ (one valley) and at Γ (one valley, 0.03 eV lower). Near the valence band's top the fit misses one of HSE06's own levels by 31 meV, so a valley there may be only the fit's, and the holes' masses and coefficients may be well off.", "If the real crystal has a gap, even HSE06 may leave it too narrow or closed, since the structure was relaxed without one, which can move the bonds that set it.", "The undoped crystal's own electrons and holes change the coefficient by 10 μV/K or more up to 10¹⁸ per cm³ at 300 K, up to 10¹⁹ at 600 K and up to 10²⁰ at 900 K, and the second set's often at heavier doping and lower temperature too. Those values, of which some even have their sign reversed, hang on the gap, and on giving electrons and holes the same relaxation time.", "The highest power factor is sought among the dopings of 10¹⁷ to 10²¹ per cm³ that give the coefficient the carriers' own sign, and leave the Fermi level within 0.5 eV of the gap. At 600 and 900 K its coefficient is under 100 μV/K in size, so the carriers' own conduction of heat would leave a poor thermoelectric."]}, "run_times": {"this_property": ["r²SCAN single point, 2 runs (8 atoms): 12 s (36 k-points) and 45 s (432 k-points) on 4 vCPUs (AMD EPYC).", "r²SCAN single point with band energies, 2 runs (8 atoms, 200 k-points): 17 s (bands at 144 k-points) and 32 s (bands at 476 k-points) on 16 vCPUs (AMD EPYC).", "r²SCAN single point with band energies (8 atoms, 200 k-points, bands at 8 k-points): 38 s on 4 vCPUs (Intel Xeon).", "r²SCAN+SOC single point with band energies, 12 runs (8 atoms, 200 k-points): from 27 s (bands at 4 k-points) to 66 s (bands at 87 k-points) on 16 vCPUs (AMD EPYC), summing to 10 min.", "Gaussian-process model of a hybrid's correction to the bands, 4 runs: 2 s each on 4 vCPUs (AMD EPYC), summing to 8 s.", "HSE06+SOC single point with band energies, 3 runs (8 atoms, 16 k-points, light settings): from 4.0 min to 6.8 min (both of those: bands at 12 k-points) on 16 vCPUs (AMD EPYC), summing to 16 min.", "BoltzTraP2, band interpolation and Boltzmann transport (8 atoms, 8 bands, 259 irreducible k-points): 8 s on 4 vCPUs (AMD EPYC).", "BoltzTraP2, band interpolation and search for valleys (8 atoms, 8 bands, 259 irreducible k-points): 6 s on 4 vCPUs (AMD EPYC).", "Together these used 7.4 vCPU-hours."]}}